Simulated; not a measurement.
{"formula": "Sr2ZnIrO6", "space_group": "P-1", "property": "magnetic ordering temperature, exchange couplings and magnons", "method": {"name": "r²SCAN linear response, with a classical Monte Carlo", "program": "The DFT code and UppASD 6.0.2", "known_error": "On insulators it came within a fifth of the measured ordering temperature for 10 of 16 in our first test, but within a quarter for only 3 of 11 in a second, where it gave 0.5 to 5 times the measured one."}, "notes": ["The spins are turned slightly, with all the electrons free to relax, and the energy is mapped on E = −Σ J e·e over pairs of unit vectors, so a positive J favours parallel spins.", "The magnons are from linear spin-wave theory without anisotropy.", "The response is on a k-mesh of 108 points, with 212 empty bands and a smearing of 0.05 eV.", "Moments on 4d and 5d elements, here Ir, often shrink when they're turned far, which this model leaves out. Of the insulators on which we first tested this response against measurement, only one had such spins.", "The Curie–Weiss temperature is much rougher than an ordering temperature, and can have the wrong sign where couplings compete.", "A coupling's neighbours are the number of such pairs that an atom of its first site has, on average.", "With the same couplings, quantum spins S would have mean-field and Curie–Weiss temperatures (S + 1)/S times as large as these classical ones.", "An element's sites are numbered as they come in the structure.", "The values leave out spin–orbit coupling.", "The remaining notes are on the crystal's structure and ground state.", "The magnetic orders were compared without spin–orbit coupling, which is strong on Ir, and can change which is lowest.", "r²SCAN can choose the wrong magnetic order, or give one to a crystal that really has none."], "caution": "Some of these results are doubtful; see the notes after them.", "structure": {"cell": {"a": 5.549, "b": 5.554, "c": 5.59, "alpha": 60.51, "beta": 60.4, "gamma": 89.93}, "sites": [["Sr", "2i", 0.2484, 0.7484, 0.5006], ["Zn", "1a", 0, 0, 0], ["Ir", "1e", 0.5, 0.5, 0], ["O", "2i", 0.2172, 0.3005, 0.9987], ["O", "2i", 0.2474, 0.2741, 0.481], ["O", "2i", 0.3113, 0.7948, 0.9765]], "relaxed_in": "r²SCAN", "starting_structure": "a calculated one from the Alexandria database"}, "values": {"neel_temperature_K": 60, "mean_field_temperature_K": 102, "curie_weiss_temperature_K": -225, "model_keeps_the_order": true, "magnon_bandwidth_meV": 31, "fastest_magnon_speed_km_per_s": 19, "slowest_magnon_speed_km_per_s": 6.4, "mean_spins_with_what_they_induce_μB": {"Ir": 2.84}, "chief_couplings": [{"pair": "Ir–Ir", "distance_Å": 5.55, "neighbours": 4, "spins": "parallel", "J_meV": -4.46}, {"pair": "Ir–Ir", "distance_Å": 5.6, "neighbours": 6, "spins": "opposed", "J_meV": {"from": -6.33, "to": -4.66}}, {"pair": "Ir–Ir", "distance_Å": 5.63, "neighbours": 2, "spins": "opposed", "J_meV": -4.42}, {"pair": "Ir–Ir", "distance_Å": 7.85, "neighbours": 4, "spins": "parallel", "J_meV": 0.37}, {"pair": "Ir–Ir", "distance_Å": 8.02, "neighbours": 2, "spins": "parallel", "J_meV": 0.38}]}, "ground_state": {"method": "r²SCAN", "program": "dft", "energy_above_hull_meV_per_atom": 0, "magnetic_order": "antiferromagnetic"}, "notes_on_the_results": {"notes": ["In this calculation it is an insulator. The moments on O3 (0.18 μB), O2 (0.16 μB) and O1 (0.18 μB) count as induced, and not as spins.", "All of one atom's couplings add up to: Ir +26.4 meV. In such a sum each counts as positive where it favours this order. The model fades them out between 7 and 14 Å, and each sum is of the faded ones, though the chief couplings are given whole. In the model, parallel spins lie 42 meV per spin above this order, with the structure held.", "In the model this order is stable against every small turn, so no spiral, canting or other order lies lower.", "Couplings that oppose this order cancel 41% of those that favour it. The Monte Carlo's figure is sensitive to errors in that share.", "In our tests this response put near neighbours' couplings up to about 4 meV too far in favour of the order that it started from. With couplings as weak as these, that can decide whether the order is stable, and raise its temperature and its magnons' energies and speeds.", "The remaining notes are on the crystal's structure and ground state.", "The crystal's relaxation began in space group C2/m with 10 atoms in the primitive cell, and didn't keep that symmetry.", "Without a U, the gap in r²SCAN of a compound with moments on an open d shell can be several times too narrow."]}, "run_times": {"this_property": ["r²SCAN single point (20 atoms, 64 k-points, spin-polarised, light settings): 9 s on 16 vCPUs (AMD EPYC).", "r²SCAN single point with exchange couplings (20 atoms, 108 k-points, spin-polarised): 5.7 min on 16 vCPUs (AMD EPYC).", "UppASD, classical Heisenberg Monte Carlo temperature scan with the model's ground state and spin waves (2 spins and 86 couplings per cell, supercells of some thousands of spins): 20 s on 16 vCPUs (Intel Xeon).", "Together these used 98 vCPU-minutes."]}}